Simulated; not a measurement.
{"formula": "ThRu2", "space_group": "Fd-3m", "property": "magnetic ordering temperature, exchange couplings and magnons", "method": {"name": "r²SCAN linear response, with a classical Monte Carlo", "program": "The DFT code and UppASD 6.0.2"}, "notes": ["The spins are turned slightly, with all the electrons free to relax, and the energy is mapped on E = −Σ J e·e over pairs of unit vectors, so a positive J favours parallel spins.", "The model leaves out anisotropy, which can hold a collinear order against a small gain.", "The Curie–Weiss temperature is much rougher than an ordering temperature, and can have the wrong sign where couplings compete.", "A coupling's neighbours are the number of such pairs that an atom of its first site has, on average.", "The values leave out spin–orbit coupling.", "The remaining notes are on the crystal's structure and ground state.", "The magnetic orders were compared without spin–orbit coupling, which is strong on Ru, and can change which is lowest."], "caution": "Some of these results are doubtful; see the notes after them.", "structure": {"origin_choice": 2, "cell": {"a": 7.638}, "sites": [["Th", "8a", 0.125, 0.125, 0.125], ["Ru", "16d", 0.5, 0.5, 0.5]], "relaxed_in": "r²SCAN", "starting_structure": "a measured one from the Crystallography Open Database"}, "values": {"curie_temperature_K": null, "mean_field_temperature_K": null, "curie_weiss_temperature_K": 73, "model_keeps_the_order": false, "magnon_bandwidth_meV": null, "mean_spins_with_what_they_induce_μB": {"Ru": 0.25}, "chief_couplings": [{"pair": "Ru–Ru", "distance_Å": 2.7, "neighbours": 6, "J_meV": 3.33}, {"pair": "Ru–Ru", "distance_Å": 4.68, "neighbours": 12, "J_meV": -0.53}, {"pair": "Ru–Ru", "distance_Å": 5.4, "neighbours": 6, "J_meV": 2.17}, {"pair": "Ru–Ru", "distance_Å": 5.4, "neighbours": 6, "J_meV": -0.5}, {"pair": "Ru–Ru", "distance_Å": 6.04, "neighbours": 12, "J_meV": -0.19}, {"pair": "Ru–Ru", "distance_Å": 7.14, "neighbours": 24, "J_meV": {"from": -0.11, "to": -0.04}}, {"pair": "Ru–Ru", "distance_Å": 8.1, "neighbours": 6, "J_meV": 0.56}, {"pair": "Ru–Ru", "distance_Å": 8.1, "neighbours": 12, "J_meV": -0.07}, {"pair": "Ru–Ru", "distance_Å": 10.8, "neighbours": 6, "J_meV": 0.18}, {"pair": "Ru–Ru", "distance_Å": 10.8, "neighbours": 6, "J_meV": 0.0}]}, "ground_state": {"method": "r²SCAN", "program": "dft", "energy_above_hull_meV_per_atom": 59, "magnetic_order": "ferrimagnetic", "kind_of_order_is_decided_in_this_method": false}, "notes_on_the_results": {"notes": ["In this calculation it is a metal.", "All of one atom's couplings add up to: Ru +19.0 meV. The model fades them out between 12 and 24 Å, and each sum is of the faded ones, though the chief couplings are given whole.", "Cooled in UppASD, the model ends in a spiral or canted state, 2.5 meV per spin below this order. That gain is 21.1% of the cooled state's energy. In that state the Ru–Ru pairs at 2.70 Å that are parallel in this order have a mean cosine of +0.66, and the Ru–Ru pairs at 5.40 Å that are parallel in this order have a mean cosine of +0.01.", "In a classical Monte Carlo (UppASD) the cooled state orders at 54 K, against 94 K in mean field. Since that state isn't the collinear order that was calculated, neither of its temperatures is given as a value. Couplings from small turns may not hold so far from the calculated order, so they suggest only that turning some spins would lower it. Moments this small change their size as they turn, which the model leaves out, so the temperatures may be wrong by a factor of two or more.", "The response is on a k-mesh of 500 points, with a smearing of 0.1 eV.", "A metal's distant couplings converge slowly. In our test on 142 metals of up to 16 atoms, by the force theorem, a k-mesh 1.5 times as fine, with the couplings faded out by 36 Å, changed the mean-field temperature by a median 1%. It changed those stiffnesses and magnon speeds that we would give as values by a median 3%, and one in ten by over 14%, and it reversed the order's stability against small turns in 9 of the metals.", "The remaining notes are on the crystal's structure and ground state.", "The magnetic order is undecided, since the lowest states are too close to rank with confidence. DFT often gives a metal weak moments that the real one lacks, so this one's may not be real.", "In its magnetic order, a distortion strains the crystal by up to 0.8%, which is averaged out in the structure that is given."]}, "run_times": {"this_property": ["r²SCAN single point (12 atoms, 64 k-points, spin-polarised, light settings): 29 s on 4 vCPUs (AMD EPYC).", "r²SCAN single point with exchange couplings (12 atoms, 500 k-points, spin-polarised): 29 min on 16 vCPUs (Intel Xeon).", "UppASD, classical Heisenberg Monte Carlo temperature scan with the model's ground state (8 spins and 8,360 couplings per cell, supercells of some thousands of spins): 10 min on 4 vCPUs (AMD EPYC).", "Together these used 8.3 vCPU-hours."]}}